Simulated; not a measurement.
{"series": "Capture at the levels of Ca_Si in 4H-SiC", "what_changes": "the charge", "about": "These values are gathered from the members' own records, and the series may have further members that aren't given here. A pair of members is compared in the methods that have both. The methods disagree on it if two put it in opposite orders, each by more than any stated margin, and it's otherwise too close to tell if one is within that margin. Signs are counted likewise. A percentage is null where the mean size is within the margin. Agreement between methods doesn't show that they're right.", "quantities": [{"quantity": "the level above the valence band, in eV", "methods_and_checks": ["DFT, in supercells of 120 to 224 sites, with the screened hybrid HSE06, r²SCAN with 1/ε∞ of exact exchange (DD-r²SCAN), the middle-range hybrid HISS and plain r²SCAN. Each has its own band edges and its own curves, along the line between the two charges' minima. A small v is a vacancy. HSE06's levels passed their lab check, missing 55 measured ones, mostly in Si, Ge and GaN, by 0.13 eV on average (10% of the gap), while HISS's and r²SCAN's failed it. HSE06's differences within a host missed by 0.14 eV, nearly their own mean size, its only three in oxides were about 0.4 eV too shallow, and no gate oxide or silicon nitride was checked."], "members": [{"member": "(+1/0)", "note": "It lies on the quasi-cubic site of Si. Its own record has further notes.", "HSE06": 0.58, "DD-r²SCAN": 0.77, "HISS": 0.9, "r²SCAN": 0.24}, {"member": "(0/-1)", "note": "It lies on the quasi-cubic site of Si. Its own record has further notes.", "HSE06": 1.07, "DD-r²SCAN": 1.26, "HISS": 1.38, "r²SCAN": 0.79}, {"member": "(-1/-2)", "note": "It lies on the quasi-cubic site of Si.", "HSE06": 1.55, "DD-r²SCAN": 1.74, "HISS": 1.87, "r²SCAN": 1.27}], "agreement": {"margin": 0.03, "all methods": {"on_each_member's_sign": {"agree": 3, "disagree": 0}, "on_each_pair's_order": {"agree": 3, "disagree": 0}}, "DD-r²SCAN against HSE06": {"on_each_member's_sign": {"agree": 3, "disagree": 0}, "on_each_pair's_order": {"agree": 3, "disagree": 0}, "mean_difference": 0.19, "mean_absolute_difference_as_percent_of_the_mean_size": 17.8, "mean_absolute_difference_in_changes_between_members_as_percent_of_their_mean_size": 0.0}, "HISS against HSE06": {"on_each_member's_sign": {"agree": 3, "disagree": 0}, "on_each_pair's_order": {"agree": 3, "disagree": 0}, "mean_difference": 0.317, "mean_absolute_difference_as_percent_of_the_mean_size": 29.7}, "r²SCAN against HSE06": {"on_each_member's_sign": {"agree": 3, "disagree": 0}, "on_each_pair's_order": {"agree": 3, "disagree": 0}, "mean_absolute_difference_as_percent_of_the_mean_size": 28.1, "mean_absolute_difference_in_changes_between_members_as_percent_of_their_mean_size": 6.2}}}, {"quantity": "the mean of the two charges' relaxation energies, in eV", "methods_and_checks": ["DFT, in supercells of 120 to 224 sites, with the screened hybrid HSE06, r²SCAN with 1/ε∞ of exact exchange (DD-r²SCAN), the middle-range hybrid HISS and plain r²SCAN. Each has its own band edges and its own curves, along the line between the two charges' minima. A small v is a vacancy. These missed their lab check: 20 in HSE06, mostly in GaN, were too large by 0.17 eV on average (53% of their mean), as an offset and not a factor, though changes within a host were good to 28%."], "members": [{"member": "(+1/0)", "note": "It lies on the quasi-cubic site of Si. Its own record has further notes. HSE06's rests on an extended curve. In HSE06, DD-r²SCAN and HISS Ca_Si(0) changes its electronic state on the way to the conduction band, probably as its remaining hole hops to the carrier's atom.", "HISS": 0.48, "r²SCAN": 0.22}, {"member": "(0/-1)", "note": "It lies on the quasi-cubic site of Si. Its own record has further notes.", "DD-r²SCAN": 0.42, "HISS": 0.5, "r²SCAN": 0.28}, {"member": "(-1/-2)", "note": "It lies on the quasi-cubic site of Si.", "HSE06": 0.43, "DD-r²SCAN": 0.46, "HISS": 0.52, "r²SCAN": 0.32}]}, {"quantity": "the classical barrier to capturing an electron, in eV, where the level is in the gap and the curves give one under 2.5", "methods_and_checks": ["DFT, in supercells of 120 to 224 sites, with the screened hybrid HSE06, r²SCAN with 1/ε∞ of exact exchange (DD-r²SCAN), the middle-range hybrid HISS and plain r²SCAN. Each has its own band edges and its own curves, along the line between the two charges' minima. A small v is a vacancy. These missed their lab check: half of 16 in HSE06 were 0.12 to 2.3 eV where the measured activation energy is under 0.09, so a high one doesn't show that the real capture is slow."], "members": [{"member": "(+1/0)", "note": "It lies on the quasi-cubic site of Si. Its own record has further notes. HSE06's is over 2.5. In HSE06 Ca_Si(0) changes its electronic state on the way to the conduction band, probably as its remaining hole hops to the carrier's atom."}, {"member": "(0/-1)", "note": "It lies on the quasi-cubic site of Si. Its own record has further notes. HSE06's is 1.8 to over 2.5, by where the extension begins. DD-r²SCAN's and HISS's rest on an extended curve. In HSE06 the range of the electron's barrier includes an extension from a point at which two orbitals seem to mix, which tends to be too high."}, {"member": "(-1/-2)", "note": "It lies on the quasi-cubic site of Si."}]}, {"quantity": "the classical barrier to capturing a hole, in eV, where the level is in the gap and the curves give one under 2.5", "methods_and_checks": ["DFT, in supercells of 120 to 224 sites, with the screened hybrid HSE06, r²SCAN with 1/ε∞ of exact exchange (DD-r²SCAN), the middle-range hybrid HISS and plain r²SCAN. Each has its own band edges and its own curves, along the line between the two charges' minima. A small v is a vacancy. These missed their lab check: half of 16 in HSE06 were 0.12 to 2.3 eV where the measured activation energy is under 0.09, so a high one doesn't show that the real capture is slow."], "members": [{"member": "(+1/0)", "note": "It lies on the quasi-cubic site of Si. Its own record has further notes. HSE06's, DD-r²SCAN's and HISS's rest on an extended curve.", "HSE06": 0.03, "DD-r²SCAN": 0.08, "HISS": 0.08, "r²SCAN": 0.0}, {"member": "(0/-1)", "note": "It lies on the quasi-cubic site of Si. Its own record has further notes. HSE06's is 0.3 to 0.6, by where the extension begins. HISS's and r²SCAN's rest on an extended curve. In HSE06 the range of the hole's barrier includes an extension from a point at which two orbitals seem to mix, which tends to be too high."}, {"member": "(-1/-2)", "note": "It lies on the quasi-cubic site of Si. HSE06's, DD-r²SCAN's, HISS's and r²SCAN's rest on an extended curve."}]}]}